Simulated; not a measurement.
{"material": "amorphous Mg₀.₆Ba₀.₄O₁ on Si", "family": "amorphous insulators on silicon, germanium and other cubic channels", "design": {"channel": "Si", "host": "Mg", "guest": "Ba", "share": 0.4, "nitrogen": 0}, "what": "one periodic stack of amorphous Mg₀.₆Ba₀.₄O₁ and Si(001), with two interfaces", "formula": "Ba24Mg36O76Si88", "method": "A stack is periodic, with two abrupt interfaces on Si(001), and has no native oxide, interlayer, hydrogen or fixed charge. The insulator has just enough extra anions to take the electrons of the faces' cut bonds. The insulator was melted and quenched between the faces by the learned potential PET-MAD, with every mass set to 25 u, under restraints that keep the channel whole, its back bonds free of anions, the anions apart and the film unpolarised. Then r²SCAN relaxed it for up to about eight steps at one k-point, with the channel's inner planes held, and lined up the two sides by the potentials at their atoms. The insulator's edges are medians over 6 cells of the glass alone, which PET-MAD quenched and r²SCAN relaxed. They are from PBE0 with 1/ε∞ of exact exchange, in one snapshot of PET-MAD's zero-point and 300 K vibrations. The channel's edges are HSE06's at r²SCAN's lattice, with the valence edge raised as spin–orbit coupling raises r²SCAN's. The code is our DFT code, but for the channel's lattice and spin–orbit shift and the glass's ε∞, which are VASP's.", "check_against_measurements": {"summary": "This method failed its check, against internal photoemission from one group on 12 channels and photoemission from seven groups on silicon. Between channels, a change in the insulator's conduction edge over the channel's valence edge was 0.68 eV off (root mean square), where 0.5 was allowed and predicting no change gives 0.70. A change of insulator was 0.69 eV off for electrons, against 0.64, and 0.87 for holes, against 0.92. Without silica, both were about twice as far off as predicting no change. Against internal photoemission, the conduction edges of insulators other than silica lay 0.5 eV too low on silicon, on average, and 0.5 eV too high on germanium. Barriers for holes were 0.7 eV too high on average, and Al₂O₃'s and HfO₂'s on silicon 0.9 to 2.3 eV too high. Nine of the alloy channels weren't compared, SiGe among them. The channel's gap, which the barrier for electrons subtracts, is unchecked, as are the density, the permittivity and the bonds.", "properties": {}}, "caveats": ["The potential feels no long-range field, and it sets where the ions near the interface end up, and so the interface's dipole. Melting eight pairs again in r²SCAN moved their mean barriers by up to 0.7 eV, and the standard errors leave that out.", "A stack has a gap if r²SCAN gives it over 0.3 eV at its one k-point. The others are averaged in, and the mean is unsound if they are the majority.", "By our own rule, a cell is partly crystallised if its cations' strongest Bragg peak is over half a perfect crystal's. Glassy ones have 0.15 to 0.4 of it, and some lie between.", "The hybrid's gaps of these glasses can miss those of real films by about 2 eV either way. Silica's is 9.9 eV against a measured 8.9 (Afanas'ev and Stesmans, 2000)."], "against_photoemission": "This very pair wasn't compared. In the check's MgO on Si, the insulator's conduction edge over the channel's valence edge is 0.80 eV below one group's measured value, and the barrier for holes is 0.31 eV above what follows from that group's gap of the insulator. This design may miss by another amount.", "this_stack": {"electron_barrier_ev": 0.916, "hole_barrier_ev": 2.864, "r2scan_gap_at_one_k_point_ev": 1.078}, "mean_of_all_stacks": {"electron_barrier_ev": 1.052, "hole_barrier_ev": 2.729, "percent_with_a_gap": 90.0}, "partly_crystallised": false, "strongest_bragg_peak_of_the_cations": 0.142, "mean_atom_of_the_channel_faces": {"bonds_to_insulator_anions": 2.0, "bonds_to_insulator_cations": 0.0, "bonds_along_the_face": 0.0, "share_with_under_four_bonds": 0.0}, "largest_force_left_ev_angstrom": 0.095, "quench_ps": 14.1, "structure_from_learned_potential": {"lattice_angstrom": [[10.88, 0.0, 0.0], [0.0, 10.88, 0.0], [0.0, 0.0, 35.003]], "sites_fractional": [["Si", 0.0287, 0.0264, 0.3912], ["Si", 0.2218, 0.2465, 0.3879], ["Si", 0.9835, 0.483, 0.3912], ["Si", 0.2682, 0.7634, 0.3895], ["Si", 0.4697, 0.9821, 0.3882], ["Si", 0.7685, 0.2827, 0.3926], ["Si", 0.5122, 0.5293, 0.3899], ["Si", 0.7284, 0.7264, 0.3871], ["Si", 0.1155, 0.3789, 0.3479], ["Si", 0.3695, 0.1319, 0.3509], ["Si", 0.1252, 0.8763, 0.352], ["Si", 0.3752, 0.6293, 0.3485], ["Si", 0.6231, 0.3809, 0.3523], ["Si", 0.8739, 0.1298, 0.3534], ["Si", 0.6205, 0.8758, 0.3505], ["Si", 0.8756, 0.6227, 0.3507], ["Si", 0.9958, 0.2478, 0.3106], ["Si", 0.249, 0.0006, 0.3115], ["Si", 0.0001, 0.7513, 0.3124], ["Si", 0.2494, 0.5005, 0.311], ["Si", 0.5013, 0.2522, 0.3124], ["Si", 0.7509, 0.0022, 0.3128], ["Si", 0.5004, 0.7516, 0.3098], ["Si", 0.7497, 0.4998, 0.3112], ["Si", 0.125, 0.125, 0.272], ["Si", 0.375, 0.375, 0.272], ["Si", 0.125, 0.625, 0.272], ["Si", 0.375, 0.875, 0.272], ["Si", 0.625, 0.125, 0.272], ["Si", 0.875, 0.375, 0.272], ["Si", 0.625, 0.625, 0.272], ["Si", 0.875, 0.875, 0.272], ["Si", 0.0, 0.0, 0.2331], ["Si", 0.25, 0.25, 0.2331], ["Si", 0.0, 0.5, 0.2331], ["Si", 0.25, 0.75, 0.2331], ["Si", 0.5, 0.0, 0.2331], ["Si", 0.75, 0.25, 0.2331], ["Si", 0.5, 0.5, 0.2331], ["Si", 0.75, 0.75, 0.2331], ["Si", 0.125, 0.375, 0.1943], ["Si", 0.375, 0.125, 0.1943], ["Si", 0.125, 0.875, 0.1943], ["Si", 0.375, 0.625, 0.1943], ["Si", 0.625, 0.375, 0.1943], ["Si", 0.875, 0.125, 0.1943], ["Si", 0.625, 0.875, 0.1943], ["Si", 0.875, 0.625, 0.1943], ["Si", 0.0, 0.25, 0.1554], ["Si", 0.25, 0.0, 0.1554], ["Si", 0.0, 0.75, 0.1554], ["Si", 0.25, 0.5, 0.1554], ["Si", 0.5, 0.25, 0.1554], ["Si", 0.75, 0.0, 0.1554], ["Si", 0.5, 0.75, 0.1554], ["Si", 0.75, 0.5, 0.1554], ["Si", 0.125, 0.125, 0.1166], ["Si", 0.375, 0.375, 0.1166], ["Si", 0.125, 0.625, 0.1166], ["Si", 0.375, 0.875, 0.1166], ["Si", 0.625, 0.125, 0.1166], ["Si", 0.875, 0.375, 0.1166], ["Si", 0.625, 0.625, 0.1166], ["Si", 0.875, 0.875, 0.1166], ["Si", 0.0013, 0.9945, 0.0763], ["Si", 0.2532, 0.2486, 0.0776], ["Si", 1.0, 0.4989, 0.0778], ["Si", 0.2497, 0.7509, 0.0767], ["Si", 0.4962, 0.0013, 0.0771], ["Si", 0.7504, 0.2528, 0.0774], ["Si", 0.4991, 0.4977, 0.076], ["Si", 0.7464, 0.7565, 0.0792], ["Si", 0.1269, 0.3716, 0.0392], ["Si", 0.3779, 0.1297, 0.0365], ["Si", 0.1273, 0.8706, 0.0344], ["Si", 0.3707, 0.6241, 0.0373], ["Si", 0.6309, 0.3768, 0.0359], ["Si", 0.8724, 0.1223, 0.0397], ["Si", 0.623, 0.8765, 0.0393], ["Si", 0.8724, 0.6328, 0.0423], ["Si", 0.0157, 0.2271, 0.0024], ["Si", 0.234, 0.025, 0.9972], ["Si", 0.0074, 0.7209, 0.9983], ["Si", 0.2296, 0.5108, 0.9981], ["Si", 0.5254, 0.2335, 0.9965], ["Si", 0.7297, 0.0186, 0.0006], ["Si", 0.5179, 0.7332, 0.0009], ["Si", 0.7374, 0.5352, 0.0011], ["Mg", 0.4893, 0.9374, 0.7343], ["O", 0.9684, 0.2796, 0.9617], ["O", 0.7501, 0.1302, 0.7026], ["Mg", 0.9933, 0.4963, 0.667], ["Mg", 0.1193, 0.7112, 0.6127], ["O", 0.373, 0.3685, 0.6339], ["O", 0.5298, 0.0872, 0.768], ["Ba", 0.7478, 0.0003, 0.4426], ["O", 0.6989, 0.4149, 0.8619], ["Mg", 0.697, 0.1489, 0.7578], ["O", 0.1383, 0.8466, 0.8797], ["Mg", 0.8012, 0.5346, 0.8349], ["Ba", 0.8741, 0.4842, 0.5792], ["O", 0.4226, 0.0645, 0.8669], ["O", 0.1133, 0.3657, 0.6514], ["O", 0.7097, 0.2339, 0.4317], ["Ba", 0.8764, 0.9238, 0.701], ["O", 0.0554, 0.5218, 0.4296], ["O", 0.7794, 0.9663, 0.9613], ["Mg", 0.0113, 0.9356, 0.4844], ["O", 0.2358, 0.6974, 0.4292], ["Ba", 0.0994, 0.3078, 0.4885], ["Ba", 0.3364, 0.6326, 0.5329], ["Mg", 0.639, 0.6652, 0.6068], ["O", 0.8318, 0.9331, 0.8731], ["O", 0.653, 0.8621, 0.7224], ["Mg", 0.4406, 0.5998, 0.7331], ["O", 0.8143, 0.1533, 0.8017], ["Ba", 0.5266, 0.3041, 0.8259], ["Mg", 0.2185, 0.3968, 0.603], ["O", 0.3762, 0.141, 0.506], ["O", 0.9765, 0.6172, 0.6251], ["Mg", 0.7183, 0.1009, 0.6489], ["O", 0.1294, 0.135, 0.402], ["O", 0.4747, 0.478, 0.774], ["O", 0.1077, 0.7895, 0.5066], ["Ba", 0.5591, 0.5016, 0.9193], ["Mg", 0.7278, 0.7846, 0.8556], ["Ba", 0.9059, 0.2877, 0.8773], ["Mg", 0.6127, 0.7442, 0.6823], ["Ba", 0.478, 0.2625, 0.4561], ["O", 0.1198, 0.1314, 0.8717], ["O", 0.0166, 0.831, 0.5832], ["O", 0.2136, 0.5118, 0.4902], ["Mg", 0.2461, 0.139, 0.5434], ["Ba", 0.1708, 0.4345, 0.765], ["O", 0.7244, 0.3354, 0.7529], ["Ba", 0.9894, 0.9974, 0.9278], ["Mg", 0.799, 0.9899, 0.8208], ["O", 0.9491, 0.4369, 0.8153], ["Ba", 0.1535, 0.548, 0.8616], ["O", 0.383, 0.9976, 0.6942], ["O", 0.3164, 0.5838, 0.694], ["O", 0.7827, 0.7777, 0.4264], ["O", 0.6208, 0.1181, 0.9889], ["Mg", 0.3491, 0.6603, 0.6424], ["Ba", 0.4571, 0.636, 0.8296], ["Mg", 0.2583, 0.5121, 0.4356], ["Ba", 0.0912, 0.0552, 0.7782], ["O", 0.751, 0.6988, 0.6519], ["O", 0.4844, 0.2857, 0.9561], ["O", 0.5781, 0.1729, 0.6269], ["O", 0.2572, 0.3217, 0.4264], ["Mg", 0.4714, 0.9947, 0.8158], ["O", 0.3671, 0.8757, 0.4003], ["Mg", 0.8797, 0.3098, 0.7823], ["O", 0.6381, 0.8914, 0.8169], ["Ba", 0.6735, 0.9281, 0.5503], ["O", 0.9706, 0.7541, 0.9545], ["O", 0.9234, 0.5935, 0.5119], ["Mg", 0.1338, 0.9091, 0.5489], ["Mg", 0.1046, 0.2384, 0.695], ["O", 0.811, 0.5188, 0.9606], ["Ba", 0.4649, 0.2196, 0.7041], ["O", 0.2028, 0.6495, 0.7982], ["O", 0.4462, 0.7686, 0.7602], ["Mg", 0.7117, 0.5232, 0.6649], ["Mg", 0.6352, 0.7788, 0.7719], ["Ba", 0.2445, 0.7596, 0.9386], ["O", 0.5033, 0.7468, 0.6339], ["O", 0.8449, 0.8896, 0.5052], ["O", 0.2146, 0.7912, 0.6544], ["O", 0.6251, 0.624, 0.4025], ["O", 0.1605, 0.2881, 0.5624], ["O", 0.6406, 0.4857, 0.6117], ["Mg", 0.868, 0.7782, 0.6164], ["Mg", 0.985, 0.4552, 0.9597], ["O", 0.1205, 0.1247, 0.9899], ["Mg", 0.9286, 0.7572, 0.537], ["O", 0.445, 0.4946, 0.4296], ["O", 0.1063, 0.0527, 0.5148], ["O", 0.994, 0.4918, 0.9073], ["O", 0.8779, 0.3813, 0.4043], ["Ba", 0.7066, 0.6587, 0.4829], ["O", 0.2495, 0.5894, 0.5991], ["O", 0.8809, 0.6818, 0.8606], ["Mg", 0.6478, 0.4959, 0.7563], ["O", 0.6027, 0.5785, 0.7077], ["O", 0.4646, 0.7868, 0.9619], ["O", 0.2694, 0.9871, 0.9543], ["O", 0.7661, 0.7236, 0.5703], ["O", 0.2595, 0.2984, 0.7165], ["O", 0.982, 0.98, 0.4322], ["O", 0.7145, 0.6267, 0.792], ["Ba", 0.3521, 0.9289, 0.4781], ["O", 0.0509, 0.5732, 0.7142], ["O", 0.2923, 0.9501, 0.8069], ["O", 0.5119, 0.033, 0.4295], ["O", 0.0864, 0.065, 0.6815], ["O", 0.521, 0.7978, 0.5145], ["O", 0.376, 0.4384, 0.8666], ["O", 0.2722, 0.4824, 0.9553], ["O", 0.8204, 0.9679, 0.6305], ["Ba", 0.9669, 0.6788, 0.7727], ["Mg", 0.8327, 0.2914, 0.7079], ["Mg", 0.9794, 0.8386, 0.8527], ["Ba", 0.294, 0.2485, 0.912], ["Ba", 0.5767, 0.9434, 0.916], ["Mg", 0.2705, 0.42, 0.6757], ["O", 0.0965, 0.5942, 0.9897], ["O", 0.5998, 0.7129, 0.8855], ["Ba", 0.0409, 0.092, 0.6108], ["Mg", 0.0729, 0.6264, 0.479], ["Mg", 0.1729, 0.6934, 0.7011], ["Mg", 0.2683, 0.8021, 0.7767], ["Mg", 0.8893, 0.6365, 0.9158], ["Mg", 0.5353, 0.3428, 0.6164], ["O", 0.6209, 0.6258, 0.9894], ["O", 0.8394, 0.4045, 0.6673], ["O", 0.2437, 0.0031, 0.5811], ["Ba", 0.4213, 0.9728, 0.6232], ["O", 0.9881, 0.2694, 0.7383], ["Mg", 0.2122, 0.9387, 0.6903], ["O", 0.941, 0.8957, 0.7997], ["O", 0.1513, 0.8408, 0.7345], ["Mg", 0.2421, 0.9961, 0.8601]]}, "structure_after_r2scan": {"lattice_angstrom": [[10.88, 0.0, 0.0], [0.0, 10.88, 0.0], [0.0, 0.0, 35.003]], "sites_fractional": [["Si", 0.0301, 0.0268, 0.3898], ["Si", 0.2239, 0.245, 0.3868], ["Si", 0.9859, 0.4824, 0.39], ["Si", 0.2702, 0.764, 0.3887], ["Si", 0.4719, 0.9813, 0.387], ["Si", 0.7718, 0.2819, 0.392], ["Si", 0.5144, 0.5286, 0.3893], ["Si", 0.73, 0.7262, 0.3865], ["Si", 0.1182, 0.3789, 0.3473], ["Si", 0.3716, 0.1312, 0.3503], ["Si", 0.1259, 0.876, 0.3517], ["Si", 0.3764, 0.6289, 0.3482], ["Si", 0.6248, 0.38, 0.3523], ["Si", 0.8756, 0.1301, 0.3529], ["Si", 0.6225, 0.8758, 0.35], ["Si", 0.8771, 0.6232, 0.3504], ["Si", 0.9969, 0.2485, 0.3102], ["Si", 0.2495, 0.0004, 0.3112], ["Si", 0.0007, 0.7514, 0.3119], ["Si", 0.2506, 0.5011, 0.3105], ["Si", 0.5024, 0.2524, 0.312], ["Si", 0.7519, 0.0026, 0.3123], ["Si", 0.5012, 0.7518, 0.3096], ["Si", 0.7505, 0.5, 0.3111], ["Si", 0.125, 0.125, 0.272], ["Si", 0.375, 0.375, 0.272], ["Si", 0.125, 0.625, 0.272], ["Si", 0.375, 0.875, 0.272], ["Si", 0.625, 0.125, 0.272], ["Si", 0.875, 0.375, 0.272], ["Si", 0.625, 0.625, 0.272], ["Si", 0.875, 0.875, 0.272], ["Si", 0.0, 0.0, 0.2331], ["Si", 0.25, 0.25, 0.2331], ["Si", 0.0, 0.5, 0.2331], ["Si", 0.25, 0.75, 0.2331], ["Si", 0.5, 0.0, 0.2331], ["Si", 0.75, 0.25, 0.2331], ["Si", 0.5, 0.5, 0.2331], ["Si", 0.75, 0.75, 0.2331], ["Si", 0.125, 0.375, 0.1943], ["Si", 0.375, 0.125, 0.1943], ["Si", 0.125, 0.875, 0.1943], ["Si", 0.375, 0.625, 0.1943], ["Si", 0.625, 0.375, 0.1943], ["Si", 0.875, 0.125, 0.1943], ["Si", 0.625, 0.875, 0.1943], ["Si", 0.875, 0.625, 0.1943], ["Si", 0.0, 0.25, 0.1554], ["Si", 0.25, 0.0, 0.1554], ["Si", 0.0, 0.75, 0.1554], ["Si", 0.25, 0.5, 0.1554], ["Si", 0.5, 0.25, 0.1554], ["Si", 0.75, 0.0, 0.1554], ["Si", 0.5, 0.75, 0.1554], ["Si", 0.75, 0.5, 0.1554], ["Si", 0.125, 0.125, 0.1166], ["Si", 0.375, 0.375, 0.1166], ["Si", 0.125, 0.625, 0.1166], ["Si", 0.375, 0.875, 0.1166], ["Si", 0.625, 0.125, 0.1166], ["Si", 0.875, 0.375, 0.1166], ["Si", 0.625, 0.625, 0.1166], ["Si", 0.875, 0.875, 0.1166], ["Si", 0.0019, 0.9941, 0.0765], ["Si", 0.2535, 0.2472, 0.0775], ["Si", 0.0013, 0.4975, 0.0779], ["Si", 0.2504, 0.7497, 0.077], ["Si", 0.4973, 0.0004, 0.0773], ["Si", 0.7514, 0.2514, 0.0772], ["Si", 0.5015, 0.4954, 0.0763], ["Si", 0.7476, 0.755, 0.0794], ["Si", 0.1262, 0.3693, 0.039], ["Si", 0.3787, 0.1281, 0.0366], ["Si", 0.1279, 0.8701, 0.0348], ["Si", 0.3721, 0.6211, 0.0385], ["Si", 0.6314, 0.3744, 0.0356], ["Si", 0.8735, 0.1205, 0.0395], ["Si", 0.6236, 0.8746, 0.0397], ["Si", 0.8737, 0.6307, 0.0426], ["Si", 0.0177, 0.2226, 0.0017], ["Si", 0.2367, 0.022, 0.9976], ["Si", 0.0096, 0.7191, 0.9991], ["Si", 0.2327, 0.5089, 0.9991], ["Si", 0.5253, 0.23, 0.9963], ["Si", 0.7299, 0.016, 0.0009], ["Si", 0.5183, 0.7297, 0.002], ["Si", 0.7382, 0.5336, 0.0016], ["Mg", 0.4938, 0.9355, 0.735], ["O", 0.9692, 0.2728, 0.9606], ["O", 0.7566, 0.1273, 0.7038], ["Mg", 0.9983, 0.4921, 0.6671], ["Mg", 0.1245, 0.7106, 0.6125], ["O", 0.377, 0.365, 0.633], ["O", 0.532, 0.0858, 0.7692], ["Ba", 0.7515, 0.999, 0.4412], ["O", 0.6958, 0.4115, 0.8624], ["Mg", 0.701, 0.1452, 0.7589], ["O", 0.1363, 0.8393, 0.8797], ["Mg", 0.7991, 0.531, 0.8359], ["Ba", 0.8783, 0.4868, 0.5787], ["O", 0.4211, 0.0626, 0.8673], ["O", 0.1177, 0.362, 0.6509], ["O", 0.7155, 0.2334, 0.4318], ["Ba", 0.886, 0.9242, 0.702], ["O", 0.0583, 0.5226, 0.4283], ["O", 0.7781, 0.9616, 0.9613], ["Mg", 0.0172, 0.9354, 0.483], ["O", 0.2394, 0.6987, 0.4288], ["Ba", 0.1036, 0.3065, 0.4867], ["Ba", 0.3375, 0.6332, 0.5317], ["Mg", 0.6432, 0.6663, 0.607], ["O", 0.829, 0.9298, 0.8744], ["O", 0.659, 0.8614, 0.7233], ["Mg", 0.4443, 0.5971, 0.7322], ["O", 0.8206, 0.1479, 0.8021], ["Ba", 0.5234, 0.2991, 0.8273], ["Mg", 0.2229, 0.3955, 0.6023], ["O", 0.3888, 0.1401, 0.5063], ["O", 0.9822, 0.6161, 0.6257], ["Mg", 0.7247, 0.099, 0.6501], ["O", 0.1306, 0.1349, 0.4014], ["O", 0.4741, 0.4705, 0.7724], ["O", 0.1119, 0.7892, 0.5058], ["Ba", 0.5507, 0.4994, 0.921], ["Mg", 0.7212, 0.7826, 0.8584], ["Ba", 0.9047, 0.2844, 0.8789], ["Mg", 0.6185, 0.7442, 0.6828], ["Ba", 0.4809, 0.2595, 0.4533], ["O", 0.1174, 0.1245, 0.8694], ["O", 0.0222, 0.8297, 0.5826], ["O", 0.2161, 0.5105, 0.4892], ["Mg", 0.2538, 0.139, 0.5425], ["Ba", 0.1809, 0.4282, 0.7665], ["O", 0.7286, 0.3318, 0.7535], ["Ba", 0.9863, 0.9914, 0.929], ["Mg", 0.7975, 0.985, 0.8219], ["O", 0.9504, 0.4368, 0.8164], ["Ba", 0.1499, 0.5512, 0.8623], ["O", 0.3875, 0.9972, 0.6949], ["O", 0.3203, 0.5817, 0.6931], ["O", 0.7849, 0.7758, 0.4262], ["O", 0.621, 0.1148, 0.988], ["Mg", 0.3534, 0.6618, 0.6423], ["Ba", 0.4566, 0.6292, 0.8287], ["Mg", 0.2615, 0.5128, 0.4346], ["Ba", 0.0888, 0.0522, 0.7821], ["O", 0.7561, 0.6988, 0.6519], ["O", 0.4826, 0.2799, 0.9555], ["O", 0.5844, 0.1719, 0.6282], ["O", 0.2605, 0.32, 0.4254], ["Mg", 0.4722, 0.9907, 0.8168], ["O", 0.3684, 0.8766, 0.3997], ["Mg", 0.8836, 0.3076, 0.7834], ["O", 0.6369, 0.887, 0.8176], ["Ba", 0.6753, 0.9257, 0.5493], ["O", 0.9716, 0.751, 0.9551], ["O", 0.9257, 0.5937, 0.5115], ["Mg", 0.1379, 0.9093, 0.548], ["Mg", 0.1097, 0.2355, 0.6955], ["O", 0.8119, 0.5149, 0.9611], ["Ba", 0.4715, 0.219, 0.7054], ["O", 0.2061, 0.6447, 0.7973], ["O", 0.4489, 0.765, 0.7593], ["Mg", 0.7188, 0.523, 0.6646], ["Mg", 0.6388, 0.7756, 0.7725], ["Ba", 0.2451, 0.7553, 0.9399], ["O", 0.5081, 0.7492, 0.6343], ["O", 0.8511, 0.894, 0.5052], ["O", 0.2182, 0.79, 0.6547], ["O", 0.6259, 0.6247, 0.4017], ["O", 0.1633, 0.2856, 0.5618], ["O", 0.6462, 0.4854, 0.6108], ["Mg", 0.8736, 0.7789, 0.6164], ["Mg", 0.9867, 0.4499, 0.9609], ["O", 0.1241, 0.1226, 0.9886], ["Mg", 0.9327, 0.758, 0.5363], ["O", 0.4485, 0.4928, 0.4293], ["O", 0.116, 0.0519, 0.5127], ["O", 0.9961, 0.4877, 0.9083], ["O", 0.8809, 0.3811, 0.4035], ["Ba", 0.7087, 0.6568, 0.4821], ["O", 0.2555, 0.5894, 0.5986], ["O", 0.8742, 0.6777, 0.8627], ["Mg", 0.6494, 0.4911, 0.7565], ["O", 0.6086, 0.5761, 0.7076], ["O", 0.4626, 0.7807, 0.9628], ["O", 0.2766, 0.9839, 0.9548], ["O", 0.771, 0.7245, 0.5703], ["O", 0.2654, 0.2963, 0.7159], ["O", 0.9845, 0.9775, 0.4308], ["O", 0.7137, 0.6208, 0.7922], ["Ba", 0.3565, 0.9283, 0.4774], ["O", 0.0566, 0.5666, 0.7147], ["O", 0.2936, 0.9448, 0.8072], ["O", 0.5156, 0.0318, 0.4285], ["O", 0.0905, 0.0631, 0.6809], ["O", 0.5251, 0.7933, 0.5137], ["O", 0.3716, 0.4359, 0.8664], ["O", 0.2779, 0.4809, 0.9563], ["O", 0.8295, 0.9689, 0.631], ["Ba", 0.9687, 0.6706, 0.7732], ["Mg", 0.8379, 0.2894, 0.709], ["Mg", 0.974, 0.8334, 0.8541], ["Ba", 0.2885, 0.2431, 0.9138], ["Ba", 0.568, 0.9432, 0.919], ["Mg", 0.2749, 0.4173, 0.6751], ["O", 0.1015, 0.5948, 0.9899], ["O", 0.5872, 0.7125, 0.8862], ["Ba", 0.0474, 0.0937, 0.6105], ["Mg", 0.0752, 0.6264, 0.4778], ["Mg", 0.1755, 0.6899, 0.7011], ["Mg", 0.2699, 0.7988, 0.7761], ["Mg", 0.8883, 0.6309, 0.9178], ["Mg", 0.5411, 0.3416, 0.6172], ["O", 0.6223, 0.6241, 0.9894], ["O", 0.8433, 0.4003, 0.6674], ["O", 0.2494, 0.0019, 0.58], ["Ba", 0.4245, 0.975, 0.6238], ["O", 0.9937, 0.2666, 0.7394], ["Mg", 0.2162, 0.9372, 0.6911], ["O", 0.9383, 0.8877, 0.8005], ["O", 0.1513, 0.838, 0.7344], ["Mg", 0.2421, 0.9897, 0.8605]]}, "definitions": "The barrier for holes is the channel's valence edge less the insulator's, and that for electrons is the insulator's conduction edge less the channel's. By our own rule, the glass's valence edge passes over one filled level for every 20 anions, which in oxides usually puts it 0.2 to 0.7 eV under the highest, and with nitrogen can put it further. Its conduction edge passes over up to as many empty levels that are spread over fewer than ten atoms.", "run_times": ["r²SCAN and HSE06 on the channel's crystal in our DFT code (8 atoms): 26 s on 16 vCPUs (Intel Xeon).", "melt, quench and vibrations of the glass with PET-MAD, 6 runs (110 atoms): 2,483 to 2,905 s each on 4 vCPUs (AMD EPYC).", "r²SCAN relaxation of the glass in our DFT code, 6 runs (110 atoms): 106 to 374 s each on 16 vCPUs (AMD EPYC, Intel Xeon).", "levels of the glass in our DFT code, once with HSE06 and twice with dielectric-dependent PBE0, 6 runs (110 atoms): 576 to 788 s each on 16 vCPUs (AMD EPYC, Intel Xeon).", "melt and quench of the insulator on the channel with PET-MAD, 10 runs (224 atoms): 533 to 1,401 s each on 16 vCPUs (AMD EPYC, Intel Xeon).", "r²SCAN relaxation of the stack in our DFT code, 10 runs (224 atoms): 156 to 349 s each on 16 vCPUs (AMD EPYC, Intel Xeon)."]}